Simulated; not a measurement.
{"formula": "Ag2GaSbS4", "space_group": "Pmn2_1", "property": "lattice thermal conductivity", "of": {"temperature_K": 600}, "method": {"name": "the phonons' Boltzmann equation with three-phonon, four-phonon and isotope scattering, and wave-like tunnelling between branches, on forces from r²SCAN", "program": "The DFT code, phono3py 4.13 and FourPhonon 1.3, with our own scripts for the force constants", "known_error": "In our tests near 300 K, some in PBEsol, crystals that were too anharmonic for this method or had imaginary modes came out at 0.3 to 4 times the measured value."}, "notes": ["The crystal is taken as perfectly ordered, and any mixing of its elements on one kind of site, as in a solid solution, would usually lower the conductivity, and greatly if their masses differ widely.", "Wavevectors q are in the reciprocal axes of the conventional cell.", "The values leave out spin–orbit coupling.", "The remaining notes are on the crystal's structure and ground state.", "r²SCAN puts Cu's and Ag's filled d levels too high, so such a compound's gap is typically 0.6 to 1.1 eV too narrow, and can close."], "caution": "Some of these results are doubtful; see the notes after them.", "values": {"conductivity_W_per_m_K": null}, "structure": {"cell": {"a": 9.024, "b": 6.586, "c": 6.236}, "sites": [["Ag", "4b", 0.2443, 0.1884, 0], ["Ga", "2a", 0, 0.3508, 0.4972], ["Sb", "2a", 0, 0.7246, 0.9722], ["S", "2a", 0, 0.3596, 0.8721], ["S", "2a", 0, 0.6798, 0.3718], ["S", "4b", 0.2118, 0.1937, 0.4049]], "relaxed_in": "r²SCAN", "starting_structure": "a calculated one from the Alexandria database"}, "ground_state": {"method": "r²SCAN", "program": "dft", "energy_above_hull_meV_per_atom": 62, "magnetic_order": "none"}, "notes_on_the_results": {"notes": ["The conductivity isn't settled, since in displacements as large as thermal motion's at 600 K the cubic forces are 32.2% of the harmonic ones, and we trust force constants of the lattice at rest only up to 30%. The fitted force constants give no imaginary phonon.", "Its phonons' widths are on average 12.0% of their frequencies, where we trust this perturbation theory only up to 8%. The solution itself came to 0.53 W/(m K), as a mean over directions. That and the figures below may be far off, and count as no values. In our tests, crystals that were too anharmonic mostly came out at 0.4 to 0.9 times their measured conductivities, but CuI at 4 times. The force constants were fitted to the forces in 86 randomly displaced supercells, with Born charges found by perturbation theory with r²SCAN.", "By direction, the solution came to 0.67 W/(m K) along a, 0.39 along b and 0.54 along c.", "The heat capacity is 1.75 MJ/(m³ K). In displacements as large as classical thermal motion's, the cubic forces are 32% of the harmonic ones. The strongest bonds set that figure, which says little of a loosely held atom. Over all the modes, most of which carry little heat, the phonons' widths are on average 12.0% of their frequencies. Four-phonon collisions make 28% of the scattering of those that carry the heat.", "Half of the heat is carried by phonons below 24 cm⁻¹, and nine tenths below 93, in a spectrum that reaches 392 and whose widest gap runs from 237 to 258. Half is carried by free paths of over 13 nm, in modes that hold 0.33% of the heat capacity. Half is carried by phonons that are faster than 1.6 km/s, and half by those that live longer than 8.1 ps. These medians follow whichever modes still carry the heat, so more scattering can raise them.", "By frequency, in steps of 20 cm⁻¹ from zero, the shares of the heat are 36, 43, 5, 3, 2, 0, 1, 3 and 1%, with 4% above 180. By branch, counted from the lowest at each wavevector, the first 6 carry 24, 32, 23, 2, 1 and 1%, and the other 42 together 18%.", "These are the 8 modes with the largest shares of the heat on this mesh of 405 wavevectors, each with its number of equivalent wavevectors, its frequency, speed and lifetime, and their joint share: branch 3 at q = (0, 0, 1/9), ×2, 24 cm⁻¹, 3.8 km/s, 16 ps, 6.8%; branch 3 at q = (0, 1/9, 0), ×2, 19 cm⁻¹, 3.2 km/s, 17 ps, 4.9%; branch 2 at q = (1/5, 0, 0), ×2, 15 cm⁻¹, 1.9 km/s, 33 ps, 4.7%; branch 2 at q = (1/5, 1/9, 1/9), ×8, 21 cm⁻¹, 1.7 km/s, 12 ps, 3.8%; branch 2 at q = (0, 0, 1/9), ×2, 11 cm⁻¹, 1.7 km/s, 38 ps, 3.3%; branch 3 at q = (0, 1/9, 1/9), ×4, 26 cm⁻¹, 3.0 km/s, 7.1 ps, 3.3%; branch 2 at q = (0, 1/9, 1/9), ×4, 16 cm⁻¹, 1.9 km/s, 16 ps, 3.1%; branch 2 at q = (1/5, 0, 1/9), ×4, 20 cm⁻¹, 1.8 km/s, 13 ps, 2.4%. The modes nearest Γ also stand for the longer waves that the mesh misses, so their shares, and those of the lowest frequencies, depend on the mesh. The four-phonon rates are sampled at random, so the lifetime and share of a mode that is scattered mostly that way can be far off.", "It would be 25% higher without four-phonon scattering, the same with one isotope of each element, and the same by relaxation times, which treat every collision as resisting the flow. Tunnelling between modes gives 41% of it, or 0.22 W/(m K), which is left out of the shares of the heat above. Our own correction for the longest sound waves, which phono3py's mesh samples poorly, gives 11% of the conductivity. In grains of 100 nm, whose walls scatter every phonon, it is 0.48 W/(m K), or 91% as much. That includes 0.22 W/(m K) of tunnelling, which was calculated again with the walls' scattering added to the modes' widths. Of the heat in those grains, tunnelling aside, half is carried below 26 cm⁻¹ and nine tenths below 138, and the lowest three branches carry 73%. With tunnelling, the conductivity within such a grain is 0.62 W/(m K) along a, 0.34 along b and 0.47 along c. Tunnelling isn't calculated again for the mean values without four-phonon scattering and with one isotope of each element, but is held at 0.22 W/(m K).", "By the fitted force constants, the lowest optical mode at Γ is 39 cm⁻¹, moving the atoms mostly along a, with 89% of its kinetic energy on Ag and 11% on S; and the lowest mode of the waves that double the cell, at q = (0, 1/2, 0), is 25 cm⁻¹, moving the atoms mostly along c, with 40% of its kinetic energy on Ag, 27% on Sb, 21% on S and 12% on Ga. Under 40 cm⁻¹ the fit can be off by tens of cm⁻¹, and can hide a weak instability. A mode can be low because its atoms are heavy, so these shares needn't show which atom is held most loosely.", "At 600 K its phonons are strongly damped. Heat then also shifts their frequencies, which is left out, and can change the value by a third or more.", "A separate calculation of its harmonic spectrum, by frozen waves, found no imaginary mode at its own wavevectors."]}, "run_times": {"this_property": ["Drawing of randomly displaced supercells: 2 s on 4 vCPUs (Intel Xeon).", "r²SCAN single point, 90 runs: from 15 s (48 atoms, 2×2×2 k-mesh) to 1.9 min (64 atoms, 18 k-points) on 16 vCPUs, summing to 65 min.", "r²SCAN DFPT permittivity and Born charges with their ground state (16 atoms, 54 k-points, 567-point k-mesh for the density and further k-points of its own for the field's response): 3.4 min on 16 vCPUs (Intel Xeon).", "phono3py and FourPhonon, phonon Boltzmann transport with three-phonon scattering and randomly sampled four-phonon processes, after a fit of force constants to given forces (16 atoms, 405 three-phonon q-points): 8.8 min on 16 vCPUs (AMD EPYC).", "Together these used 21 vCPU-hours."]}}